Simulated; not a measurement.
{"formula": "Hf3TiN4", "space_group": "Pm-3m", "property": "pair of antisites", "of": {"defect": "Hf and Ti on each other's sites", "charge": 0}, "method": {"name": "r²SCAN supercell, relaxed in a fixed cell", "program": "dft", "known_error": "It wasn't checked against measurement; in seven tests a larger cell changed it by up to 0.34 eV, and may change it by more where the two atoms aren't neighbours or leave their sites."}, "notes": ["The values leave out spin–orbit coupling."], "caution": "The crystal's structure or ground state is in some doubt; see the notes after the results.", "values": {"energy_to_exchange_two_nearby_atoms_eV": null}, "structure": {"cell": {"a": 4.469}, "sites": [["Hf", "3c", 0, 0.5, 0.5], ["Ti", "1a", 0, 0, 0], ["N", "1b", 0.5, 0.5, 0.5], ["N", "3d", 0.5, 0, 0]], "relaxed_in": "r²SCAN", "starting_structure": "an ordered model of a disordered alloy, made by putting other elements into a structure from the Materials Project or the Crystallography Open Database and relaxing it with the learned potential PET-OMat"}, "ground_state": {"method": "r²SCAN", "program": "dft", "energy_above_hull_meV_per_atom": 42, "magnetic_order": "antiferromagnetic"}, "notes_on_the_results": {"notes": ["Its energy isn't settled. The relaxation of its likeliest form didn't finish, and that may lie lower than the rest. In a supercell of 96 atoms that repeats every 10.0 Å, the calculation gave −0.08 eV for the exchange of Hf–Ti (3.16 Å). The cell's net moment changed by 0.41 μB. A lone swap's energy in this crystal may be very different, so nothing here counts as a value. A learned potential (PET-OMat) gave DFT its first guess.", "The remaining notes are on the crystal's structure and ground state.", "Only some starts reach its moments, and DFT often gives such a metal moments that the real one lacks, so this one's may not be real.", "Relaxing the crystal in its magnetic order failed or led to another order, so its structure is not its own minimum."]}, "run_times": {"this_property": ["The learned potential PET-OMat, relaxations of a supercell with an antisite pair (96 atoms, 2 defect positions): 31 s on 16 vCPUs (AMD EPYC).", "r²SCAN relaxation in a fixed cell, with its SCF unconverged, 2 runs (96 atoms, 18 k-points, spin-polarised): 2.0 to 4.5 h each on 16 vCPUs (AMD EPYC).", "r²SCAN relaxation in a fixed cell, out of memory (96 atoms, 18 k-points, spin-polarised): 7 s on 32 vCPUs (AMD EPYC).", "r²SCAN relaxation in a fixed cell, 2 runs (96 atoms, 18 k-points, spin-polarised, 4 steps): 6.2 to 11 min each on 16 vCPUs (AMD EPYC).", "r²SCAN single point, 4 runs (spin-polarised): from 31 s (16 atoms, 108 k-points) to 4.9 min (96 atoms, 18 k-points) on 16 vCPUs (AMD EPYC), summing to 11 min.", "r²SCAN single point (96 atoms, 144 k-points, spin-polarised): 17 min on 32 vCPUs (AMD EPYC).", "Together these used 120 vCPU-hours.", "Its runs, timed or not, include those on the perfect crystal."]}}